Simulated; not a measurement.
{"formula": "LaZrSbO6", "space_group": "P-31c", "property": "infrared spectrum", "method": {"name": "r²SCAN, from the harmonic vibrations at Γ and the Born charges", "program": "dft", "known_error": "In our tests of r²SCAN on 200 measured infrared and Raman lines of 41 crystals, half of the frequencies were within 1.6% and nine in ten within 7%, soft ones worst, but no intensity was compared with a measurement."}, "notes": ["By symmetry, the optical modes are 3A1g + 8Eg, seen in Raman spectra alone; 5A2u + 9Eu, seen in infrared spectra alone; and 4A1u + 5A2g, seen in neither.", "Only a few kinds of bond are examined in naming a mode's motion, so it may also stretch others.", "The lines are at their harmonic, transverse frequencies. Stability away from Γ wasn't calculated. Intensities are areas, averaged over directions and for a mole of the formula as it's written. A relative one has the largest as 100, and is null where symmetry forbids the line. Brackets give the direction of the field that is absorbed. Only the main shares of the kinetic energy are given.", "The values leave out spin–orbit coupling.", "The remaining notes are on the crystal's structure and ground state.", "The gap in r²SCAN is typically 20 to 30% too narrow, by our tests."], "values": {"infrared_active_lines": 14, "strongest_line_cm-1": 415, "its_intensity_km_per_mol": 2832, "total_intensity_km_per_mol": 8560, "highest_polar_longitudinal_frequency_cm-1": 691, "lines": [{"frequency_cm-1": 86, "symmetry": "Eg", "relative_intensity": null, "raman_active": true, "kinetic_energy": "Sb 40%, Zr 30%, O 30%"}, {"frequency_cm-1": 97, "symmetry": "Eu (⊥ c)", "relative_intensity": 0, "raman_active": false, "kinetic_energy": "La 98%"}, {"frequency_cm-1": 100, "symmetry": "A2u (∥ c)", "relative_intensity": 8, "raman_active": false, "kinetic_energy": "La 30%, Sb 30%, O 28%"}, {"frequency_cm-1": 118, "symmetry": "A2g", "relative_intensity": null, "raman_active": false, "kinetic_energy": "Sb 35%, O 33%, Zr 32%"}, {"frequency_cm-1": 120, "symmetry": "A2g", "relative_intensity": null, "raman_active": false, "kinetic_energy": "Zr 54%, Sb 41%"}, {"frequency_cm-1": 125, "symmetry": "Eu (⊥ c)", "relative_intensity": 17, "raman_active": false, "kinetic_energy": "La 68%"}, {"frequency_cm-1": 142, "symmetry": "A2u (∥ c)", "relative_intensity": 2, "raman_active": false, "kinetic_energy": "Zr 52%, La 25%"}, {"frequency_cm-1": 174, "symmetry": "A1u", "relative_intensity": null, "raman_active": false, "kinetic_energy": "La 98%"}, {"frequency_cm-1": 177, "symmetry": "Eu (⊥ c)", "relative_intensity": 0, "raman_active": false, "kinetic_energy": "O 94%"}, {"frequency_cm-1": 213, "symmetry": "Eg", "relative_intensity": null, "raman_active": true, "kinetic_energy": "O 86%"}, {"frequency_cm-1": 235, "symmetry": "A2u (∥ c)", "relative_intensity": 6, "raman_active": false, "kinetic_energy": "O 74%"}, {"frequency_cm-1": 273, "symmetry": "Eu (⊥ c)", "relative_intensity": 53, "raman_active": false, "kinetic_energy": "O 52%, Zr 46%"}, {"frequency_cm-1": 280, "symmetry": "A2g", "relative_intensity": null, "raman_active": false, "kinetic_energy": "O 85%"}, {"frequency_cm-1": 284, "symmetry": "Eg", "relative_intensity": null, "raman_active": true, "kinetic_energy": "O 49%, Zr 47%"}, {"frequency_cm-1": 287, "symmetry": "A1u", "relative_intensity": null, "raman_active": false, "kinetic_energy": "O 100%"}, {"frequency_cm-1": 310, "symmetry": "Eu (⊥ c)", "relative_intensity": 7, "raman_active": false, "kinetic_energy": "Sb 43%, O 40%, Zr 16%"}, {"frequency_cm-1": 320, "symmetry": "Eg", "relative_intensity": null, "raman_active": true, "kinetic_energy": "O 53%, Sb 39%"}, {"frequency_cm-1": 327, "symmetry": "A1g", "relative_intensity": null, "raman_active": true, "kinetic_energy": "O 100%"}, {"frequency_cm-1": 415, "symmetry": "Eu (⊥ c)", "relative_intensity": 100, "raman_active": false, "kinetic_energy": "O 90%", "motion": "stretches Zr–O"}, {"frequency_cm-1": 433, "symmetry": "Eg", "relative_intensity": null, "raman_active": true, "kinetic_energy": "O 93%", "motion": "stretches Zr–O"}, {"frequency_cm-1": 458, "symmetry": "A2u (∥ c)", "relative_intensity": 52, "raman_active": false, "kinetic_energy": "O 71%", "motion": "stretches Zr–O"}, {"frequency_cm-1": 473, "symmetry": "Eu (⊥ c)", "relative_intensity": 10, "raman_active": false, "kinetic_energy": "O 99%", "motion": "stretches Zr–O"}, {"frequency_cm-1": 476, "symmetry": "Eg", "relative_intensity": null, "raman_active": true, "kinetic_energy": "O 99%", "motion": "stretches Zr–O"}, {"frequency_cm-1": 484, "symmetry": "Eu (⊥ c)", "relative_intensity": 25, "raman_active": false, "kinetic_energy": "O 97%", "motion": "stretches Sb–O"}, {"frequency_cm-1": 502, "symmetry": "Eg", "relative_intensity": null, "raman_active": true, "kinetic_energy": "O 96%", "motion": "stretches Sb–O"}, {"frequency_cm-1": 518, "symmetry": "A2g", "relative_intensity": null, "raman_active": false, "kinetic_energy": "O 95%", "motion": "stretches Zr–O"}, {"frequency_cm-1": 547, "symmetry": "A2u (∥ c)", "relative_intensity": 12, "raman_active": false, "kinetic_energy": "O 92%", "motion": "stretches Sb–O"}, {"frequency_cm-1": 586, "symmetry": "Eu (⊥ c)", "relative_intensity": 11, "raman_active": false, "kinetic_energy": "O 94%", "motion": "stretches Sb–O"}, {"frequency_cm-1": 595, "symmetry": "Eg", "relative_intensity": null, "raman_active": true, "kinetic_energy": "O 94%", "motion": "stretches Sb–O"}, {"frequency_cm-1": 640, "symmetry": "A1g", "relative_intensity": null, "raman_active": true, "kinetic_energy": "O 100%", "motion": "stretches Zr–O"}, {"frequency_cm-1": 642, "symmetry": "A1u", "relative_intensity": null, "raman_active": false, "kinetic_energy": "O 99%", "motion": "stretches Zr–O"}, {"frequency_cm-1": 657, "symmetry": "A1u", "relative_intensity": null, "raman_active": false, "kinetic_energy": "O 99%", "motion": "stretches Sb–O"}, {"frequency_cm-1": 658, "symmetry": "A1g", "relative_intensity": null, "raman_active": true, "kinetic_energy": "O 100%", "motion": "stretches Sb–O"}, {"frequency_cm-1": 675, "symmetry": "A2g", "relative_intensity": null, "raman_active": false, "kinetic_energy": "O 82%", "motion": "stretches Sb–O"}]}, "structure": {"cell": {"a": 5.422, "c": 10.268}, "sites": [["La", "2b", 0, 0, 0], ["Zr", "2c", "1/3", "2/3", 0.25], ["Sb", "2d", "2/3", "1/3", 0.25], ["O", "12i", 0.0158, 0.3753, 0.6422]], "relaxed_in": "r²SCAN", "starting_structure": "a calculated one from the Alexandria database"}, "ground_state": {"method": "r²SCAN", "program": "dft", "energy_above_hull_meV_per_atom": 48, "magnetic_order": "none"}, "notes_on_the_results": {"notes": ["The Born charges, as means over directions and each element's atoms, are 4.47 for La, 4.99 for Zr, 4.63 for Sb and −2.35 for O. A line's dipole needn't follow from the mean Born charges, since their principal values run from 3.67 to 5.65 for Zr, from 3.56 to 5.16 for Sb and from −3.13 to −1.22 for O."]}, "run_times": {"this_property": ["r²SCAN DFPT Γ-point phonons, permittivity and Born charges with their ground state (18 atoms, 48 k-points, further k-points of its own for the field's response): 52 s on 16 vCPUs (Intel Xeon)."]}}